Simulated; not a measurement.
{"formula": "Y2Sn3Sb", "space_group": "I4_1/amd", "property": "plasma frequency and Fermi velocity", "method": {"name": "r²SCAN", "program": "The DFT code and BoltzTraP2 26.3.1", "known_error": "In our tests on 28 metals, its plasma frequencies missed the measured ones by 13% in the median and were mostly too high, most of all in the magnets Fe and FeSn, at 1.7 and 2.6 times the measured."}, "notes": ["BoltzTraP2 interpolated the bands from 3582 irreducible k-points. The sums over the Fermi surface are at 300 K, without spin–orbit coupling. The plasma frequency is Drude's, unscreened. All electrons are taken to have one mean free path λ, which isn't calculated. Correlations that make electrons heavier are left out.", "The remaining notes are on the crystal's structure and ground state.", "r²SCAN puts grey tin, the reference for Sn, about 0.1 eV per atom too far below white tin, the metal (against the real difference in Mehl et al., arXiv:2010.07168). So a metal's formation energy can be about 0.1 eV too high for each Sn atom, as our fit to measured intermetallics also finds, with a wide scatter. That changes its energy above the hull only where elemental Sn is a competing phase."], "structure": {"origin_choice": 2, "cell": {"a": 4.353, "c": 33.82}, "sites": [["Y", "8e", 0, 0.25, 0.1973], ["Sn", "4a", 0, 0.75, 0.125], ["Sn", "8e", 0, 0.25, 0.0286], ["Sb", "4b", 0, 0.25, 0.375]], "relaxed_in": "r²SCAN", "starting_structure": "a calculated one, made by putting other elements into a structure from the Materials Project or the Crystallography Open Database and relaxing it with the learned potential PET-OMat"}, "values": {"plasma_frequency_eV": 3.48, "rms_fermi_velocity_1e5_m_per_s": 5.81, "resistivity_times_mean_free_path_1e-16_ohm_m2": 25.7, "lowest_plasma_frequency_eV": 2.64, "highest_plasma_frequency_eV": 3.84, "resistivity_times_mean_free_path_along_best_axis_1e-16_ohm_m2": 21.9, "resistivity_times_mean_free_path_along_worst_axis_1e-16_ohm_m2": 39.7}, "ground_state": {"method": "r²SCAN", "program": "dft", "energy_above_hull_meV_per_atom": 72, "magnetic_order": "none"}, "notes_on_the_results": {"notes": ["The plasma frequency is 3.84 eV in the ab plane and 2.64 along c, with a root mean square of 3.48. On their own k-mesh, these sums have 0.37 states per eV and atom at the Fermi level.", "The resistivity times λ is 21.9 × 10⁻¹⁶ Ω m² in the ab plane and 39.7 along c, with a harmonic mean of 25.7."]}, "run_times": {"this_property": ["r²SCAN single point with band energies, 12 runs (12 atoms, 243 k-points): from 5 s (bands at 35 k-points) to 81 s (bands at 1,791 k-points) on 16 vCPUs (AMD EPYC), summing to 6.2 min.", "BoltzTraP2, band interpolation and Boltzmann transport, 5 runs (12 atoms, 7 bands): from 3 s (35 irreducible k-points) to 17 s (1,235 irreducible k-points) on 4 vCPUs, summing to 36 s.", "BoltzTraP2, band interpolation and Boltzmann transport (12 atoms, 7 bands, 3,582 irreducible k-points): 2.3 min on 32 vCPUs (AMD EPYC).", "Together these used 2.9 vCPU-hours."]}}